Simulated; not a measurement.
{"formula": "Y2Ir4InSn3", "space_group": "P-4m2", "property": "Mössbauer parameters", "of": {"nucleus": "193Ir"}, "method": {"name": "r²SCAN", "program": "dft", "known_error": "These runs use's own PAW data, which differ from the ground state's."}, "notes": ["Spin–orbit coupling is left out, which can move the gradients at and beside Ir, In and Sn. In our tests it moved some heavy elements' by next to nothing, and Bi's in Bi₂Se₃ by over half.", "Where the asymmetry is near 1, the signs and Vzz's axis say little.", "The line was fitted to shifts from −2.26 to +0.26 mm/s, so one outside that range may be further off."], "structure": {"cell": {"a": 4.321, "c": 11.21}, "sites": [["Y", "2g", 0, 0.5, 0.2429], ["Ir", "1a", 0, 0, 0], ["Ir", "1b", 0.5, 0.5, 0], ["Ir", "2g", 0, 0.5, 0.6417], ["In", "1c", 0.5, 0.5, 0.5], ["Sn", "1d", 0, 0, 0.5], ["Sn", "2g", 0, 0.5, 0.8693]], "relaxed_in": "r²SCAN", "starting_structure": "a guess, made by putting other elements into a known structure and scaling its cell"}, "values": {"sites": {"Ir1": {"isomer_shift_mm_per_s": -0.82, "quadrupole_splitting_mm_per_s": 1.26, "Vzz_1e21_V_per_m2": 8.2, "asymmetry": 0, "Vzz_axis": "along c"}, "Ir2": {"isomer_shift_mm_per_s": -0.83, "quadrupole_splitting_mm_per_s": 1.21, "Vzz_1e21_V_per_m2": 7.88, "asymmetry": 0, "Vzz_axis": "along c"}, "Ir3": {"isomer_shift_mm_per_s": 0.32, "quadrupole_splitting_mm_per_s": -1.46, "Vzz_1e21_V_per_m2": -8.36, "asymmetry": 0.91, "Vzz_axis": "along c (towards a neighbouring Sn)"}}, "mean_isomer_shift_mm_per_s": -0.25}, "ground_state": {"method": "r²SCAN", "program": "dft", "energy_above_hull_meV_per_atom": 116, "magnetic_order": "none"}, "notes_on_the_results": {"notes": ["The parameters are for atoms at rest. Velocities are for the γ ray of 73 keV. The splitting has the sign of eQVzz, for the ground level's tabulated quadrupole moment Q of +751 mb (Stone, IAEA, INDC(NDS)-0833, 2021). A site's number counts its element's sites in the structure's order.", "By Löwdin's projections in the DFT code, Ir1's d orbitals hold 8.20 electrons, and dxy + dx²−y² − (dxz + dyz)/2 − dz² is −0.14, with z along the axis of Vzz; Ir2's d orbitals hold 8.19 electrons, and dxy + dx²−y² − (dxz + dyz)/2 − dz² is −0.13, with z along the axis of Vzz; Ir3's d orbitals hold 8.30 electrons, and dxy + dx²−y² − (dxz + dyz)/2 − dz² is +0.05, with z along the axis of Vzz. These counts move charge from anions to cations, so they compare only between sites with like neighbours, and to about 0.03 electron. A positive imbalance makes Vzz more positive, but uneven p orbitals, which aren't counted, often outweigh it.", "The isomer shift is against Ir metal, from the density at the nucleus by a straight line that is fitted to the measured shifts of 7 sites. So few sites make the known error itself unsure, and five of them are complex ions, which we calculated in salts of our own choice."]}, "run_times": {"this_property": ["r²SCAN single point with electric field gradients (10 atoms, 1,960 k-points): 90 s on 4 vCPUs (Intel Xeon).", "r²SCAN single point with electric field gradients on a coarser k-mesh as a check (10 atoms, 968 k-points): 87 s on 4 vCPUs (Intel Xeon).", "r²SCAN single point (10 atoms, 384 k-points): 38 s on 4 vCPUs (AMD EPYC).", "Together these used 14 vCPU-minutes."]}}